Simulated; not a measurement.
{"formula": "LaIn(AsO4)2", "space_group": "I-4", "property": "Bader charges", "method": {"name": "r²SCAN, with Bader's analysis of the density", "program": "our DFT code", "known_error": "In our tests on over 100 crystals, our DFT code's and VASP's mean charges of an element differed by 0.01 e in the median, and by about 0.3 e at most, in perchlorates, where our DFT code's match a calculation with all the electrons."}, "notes": ["A Bader charge is not an oxidation state: in a salt it's usually smaller, and in an alloy it also counts how the atoms share the space.", "Our own script averages the atoms' charges, and gives any maximum of the density on a bond between two like atoms of a non-metal or metalloid to those atoms.", "The remaining notes are on the crystal's structure and ground state.", "The gap in r²SCAN is typically 20 to 30% too narrow, by our tests."], "structure": {"cell": {"a": 5.015, "c": 11.577}, "sites": [["La", "2a", 0, 0, 0], ["In", "2c", 0, 0.5, 0.25], ["As", "2b", 0, 0, 0.5], ["As", "2d", 0, 0.5, 0.75], ["O", "8g", 0.1339, 0.2489, 0.4194], ["O", "8g", 0.1581, 0.7505, 0.8223]], "relaxed_in": "r²SCAN", "starting_structure": "a calculated one from the Alexandria database"}, "values": {"mean_charges_e": {"La": 2.27, "In": 2.1, "As": 2.84, "O": -1.26}, "mean_basin_volumes_Å3": {"La": 16.8, "In": 11.9, "As": 7.1, "O": 12.8}}, "ground_state": {"method": "r²SCAN", "program": "our DFT code", "energy_above_hull_meV_per_atom": 67, "magnetic_order": "none"}, "run_times": {"this_property": ["Our DFT code, r²SCAN single point with Bader charges (12 atoms, 256 k-points): 26 s on 4 vCPUs (AMD EPYC)."]}}